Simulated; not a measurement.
{"formula": "HfPtAg", "space_group": "P4/nmm", "property": "plasma frequency and Fermi velocity", "method": {"name": "r²SCAN", "program": "The DFT code and BoltzTraP2 26.3.1", "known_error": "In our tests on 28 metals, its plasma frequencies missed the measured ones by 13% in the median and were mostly too high, most of all in the magnets Fe and FeSn, at 1.7 and 2.6 times the measured."}, "notes": ["BoltzTraP2 interpolated the bands from 192 irreducible k-points. The sums over the Fermi surface are at 300 K, without spin–orbit coupling. The plasma frequency is Drude's, unscreened. All electrons are taken to have one mean free path λ, which isn't calculated. Correlations that make electrons heavier are left out."], "structure": {"origin_choice": 2, "cell": {"a": 3.515, "c": 8.709}, "sites": [["Hf", "2c", 0.25, 0.25, 0.2288], ["Pt", "2c", 0.25, 0.25, 0.9041], ["Ag", "2c", 0.25, 0.25, 0.5766]], "relaxed_in": "r²SCAN", "starting_structure": "a calculated one from the Open Quantum Materials Database"}, "values": {"plasma_frequency_eV": 4.44, "rms_fermi_velocity_1e5_m_per_s": 6.94, "resistivity_times_mean_free_path_1e-16_ohm_m2": 17.8, "lowest_plasma_frequency_eV": 3.65, "highest_plasma_frequency_eV": 4.79, "resistivity_times_mean_free_path_along_best_axis_1e-16_ohm_m2": 15.1, "resistivity_times_mean_free_path_along_worst_axis_1e-16_ohm_m2": 27.5}, "ground_state": {"method": "r²SCAN", "program": "dft", "energy_above_hull_meV_per_atom": 90, "magnetic_order": "none"}, "notes_on_the_results": {"notes": ["The plasma frequency is 4.79 eV in the ab plane and 3.65 along c, with a root mean square of 4.44. On their own k-mesh, these sums have 0.28 states per eV and atom at the Fermi level.", "The resistivity times λ is 15.1 × 10⁻¹⁶ Ω m² in the ab plane and 27.5 along c, with a harmonic mean of 17.8."]}, "run_times": {"this_property": ["r²SCAN single point with band energies, 3 runs (6 atoms, 384 k-points): from 15 s (bands at 84 k-points) to 28 s (bands at 320 k-points) on 4 vCPUs (AMD EPYC), summing to 59 s.", "BoltzTraP2, band interpolation and Boltzmann transport, 2 runs (6 atoms, 3 bands): 9 s (84 irreducible k-points) and 12 s (192 irreducible k-points) on 4 vCPUs (AMD EPYC).", "Together these used 5.3 vCPU-minutes."]}}